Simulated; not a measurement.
{"material": "amorphous SiO₂/largely crystalline HfO₂ with an oxide layer of 75% Sc and 25% Ba", "family": "dipole layers between amorphous silica and largely crystalline hafnia", "design": {"dopant": "Ba", "codopant": "Sc", "share": 75}, "added_cations_1e14_per_cm2": {"Ba": 1.81, "Sc": 5.44}, "method": "Learned potentials made this structure. NEP89 quenched the two films, and PET-MAD relaxed them, and then, with every mass set to 25 u, melted the middle of the stack at 5000 K, held it at 3200 K for 4.5 ps, cooled it to 1400 K in 9 ps and then to 100 K, and relaxed it. r²SCAN at 500 eV (PAW, Γ point, dipole correction) then relaxed it for up to 12 steps, towards 0.12 eV/Å. Atoms tagged 0 stayed where the potentials put them, and those tagged 2 moved as one body. The undoped stacks' and crystalline oxides' values were calculated beforehand in the DFT code, with the same PAW files. A threshold shift is the vacuum step of a blank, which is the same stack with a layer of HfO₂, less this stack's.", "check_against_measurements": "This method missed its check: for six elements, differences between mean shifts were 0.32 V off, where 0.25 was allowed and predicting no change gives 0.44. That supports a large change's direction, and not its size. The other quantities are unchecked. No measured shift was compared for Ba. Measured with Sc alone, in other stacks: −0.05 V for a whole film of its oxide, with fixed charge taken out (Adachi et al., ECS Transactions 11(4), 157, 2007).", "limits": "There is no silicon channel, gate metal or fixed charge, and the layer was put at the interface by hand. The potentials have no explicit long-range electrostatics. PET-MAD's energies favour large dipoles more than r²SCAN's do, so it probably exaggerates differences between layers. The slab's free faces can set its gap. The melt's height is fixed by an assumed volume for each oxide, which the added thickness mostly repeats.", "note": "This is one small glass. Its step scatters from glass to glass by 0.6 to 1.2 V, depending on the layer, so only the mean of many is a prediction. A state's shares are as the DFT code divides it among the atoms, and another division would give other shares.", "zero_of_the_shifts": "The blank only adds HfO₂ to HfO₂, which should shift nothing, yet its vacuum step lies 0.26 ± 0.05 V from that of the stack with no layer, for an unknown cause. So the zero of these shifts is unsure by about that much, and those from the blank were mostly more negative than the measured ones.", "threshold_shift_of_all_cells_V": {"mean": -0.555, "standard_error": 0.081, "cells": 128, "mean_from_the_stack_with_no_layer": -0.291}, "r2SCAN": {"vacuum_step_hafnia_less_silica_eV": -0.433, "slab_gap_eV": 4.431, "highest_filled_state_shares": {"O": 0.95, "Si": 0.0, "Hf": 0.05, "Ba": 0.0, "Sc": 0.0}, "lowest_empty_state_shares": {"O": 0.38, "Si": 0.0, "Hf": 0.61, "Ba": 0.0, "Sc": 0.0}, "threshold_shift_V": -0.341, "largest_force_left_eV_per_angstrom": 0.112, "dopants": {"Ba": {"effective_coordination_number": 5.97, "oxygen_bond_angstrom": 2.707, "share_of_its_oxygens_on_Si": 0.46, "share_of_its_oxygens_on_Hf": 0.62}, "Sc": {"effective_coordination_number": 4.53, "oxygen_bond_angstrom": 2.045, "share_of_its_oxygens_on_Si": 0.43, "share_of_its_oxygens_on_Hf": 0.57}}, "Si_O_Si_bridges": 42, "oxygens_on_one_Si": 12, "O_O_bonds": 0}, "structure_from_the_learned_potentials": {"cell_angstrom": [10.5, 10.5, 29.0], "elements": "O O O O O O Si O O O O Si O Si O O O O O O Si Si O O O Si O O Si Si O O Si O O O Si Si O O O Si O Si O Si O O O O O Si Si Si O O Si Si O Si O Si O Si O O O Si O O O Si O O O Hf O O O Hf Hf Hf O O O Hf Hf O O O O O O O O O O O Hf O O Hf O Hf O Hf O O Hf Hf O O Hf O O Hf Hf Hf O O O O O Hf Hf Hf O O O O O O Hf O O O Hf Hf O O Hf Hf O O Ba Sc O O Sc O O O Ba O Sc Sc O O O O Sc Sc O", "tags": "1000110101101101010001000110101111010011010010111001100011011011001000101211222212112122121222211111122121122121211221122221211112122112111222121111111111111111111", "positions_angstrom": [[0.41, 5.126, 13.299], [0.661, 9.747, 8.173], [6.392, 0.08, 5.908], [7.056, 6.276, 7.798], [8.5, 1.161, 12.034], [6.473, 4.586, 9.639], [3.548, 4.322, 8.42], [3.407, 0.708, 11.711], [1.014, 5.761, 5.55], [1.882, 9.443, 10.701], [5.396, 7.422, 13.096], [2.032, 4.522, 5.849], [3.25, 6.438, 12.006], [6.222, 9.419, 9.908], [0.21, 8.219, 6.055], [8.533, 2.108, 9.468], [8.786, 9.761, 6.898], [3.481, 5.302, 9.697], [6.623, 9.384, 8.323], [3.448, 2.837, 9.067], [7.683, 5.137, 8.729], [3.787, 7.197, 13.38], [4.848, 4.446, 7.451], [6.923, 8.059, 5.973], [3.56, 4.6, 5.197], [10.299, 6.217, 9.557], [4.802, 4.245, 11.741], [0.083, 6.417, 7.962], [0.503, 9.236, 9.755], [8.781, 2.547, 7.923], [6.868, 8.225, 10.82], [2.329, 3.943, 11.875], [3.34, 10.195, 10.471], [7.979, 8.085, 13.074], [0.452, 0.403, 5.795], [10.407, 2.859, 12.117], [10.4, 6.648, 6.352], [6.131, 1.59, 6.476], [0.489, 5.068, 10.514], [7.973, 6.116, 15.619], [1.228, 3.154, 5.4], [0.688, 4.286, 11.952], [7.602, 1.926, 7.035], [0.953, 1.858, 6.361], [0.256, 7.656, 10.082], [5.069, 4.354, 5.844], [8.73, 5.866, 9.73], [4.648, 9.259, 10.273], [6.978, 2.963, 11.455], [2.431, 1.623, 6.971], [10.278, 2.245, 7.415], [9.303, 2.143, 13.125], [7.641, 1.667, 10.74], [3.51, 1.493, 8.163], [5.62, 2.829, 5.524], [5.017, 1.381, 7.629], [6.783, 7.369, 12.269], [6.359, 4.434, 11.252], [8.871, 6.285, 5.865], [3.431, 5.031, 11.294], [9.769, 9.979, 10.42], [7.275, 6.494, 6.206], [6.994, 5.742, 11.966], [0.595, 6.14, 17.316], [2.263, 4.556, 7.461], [8.531, 4.134, 7.791], [6.675, 0.416, 10.418], [10.399, 9.663, 6.728], [6.222, 5.468, 5.452], [3.064, 0.186, 8.972], [0.546, 3.156, 15.364], [7.186, 9.444, 6.787], [9.588, 6.397, 18.03], [4.071, 10.348, 23.79], [7.598, 1.532, 20.16], [9.34, 7.942, 19.621], [9.307, 2.702, 21.789], [7.567, 7.908, 23.745], [7.573, 10.351, 23.793], [5.818, 3.949, 23.373], [5.75, 3.031, 19.698], [7.57, 1.291, 22.268], [0.244, 6.279, 15.691], [4.045, 4.063, 19.379], [4.068, 2.656, 23.74], [0.582, 0.266, 18.533], [4.073, 6.536, 22.267], [9.32, 0.172, 21.979], [5.664, 9.666, 18.468], [4.067, 5.099, 23.798], [7.55, 1.06, 16.324], [2.313, 2.695, 21.788], [0.573, 5.095, 23.803], [9.315, 7.949, 21.787], [5.822, 0.173, 21.976], [7.675, 9.244, 19.892], [2.427, 1.022, 14.157], [1.573, 7.348, 17.826], [2.233, 3.091, 19.685], [7.665, 6.761, 20.201], [7.567, 4.037, 19.258], [5.822, 9.201, 23.365], [5.816, 2.699, 21.785], [2.154, 1.938, 15.911], [7.568, 5.1, 23.802], [9.445, 1.971, 16.045], [2.496, 9.818, 18.622], [0.563, 2.653, 23.743], [9.317, 3.95, 23.377], [6.045, 7.956, 19.599], [5.822, 5.42, 21.983], [9.354, 1.647, 18.205], [7.57, 6.539, 22.273], [4.048, 7.294, 19.886], [3.36, 6.268, 14.636], [2.324, 9.198, 23.366], [0.574, 6.533, 22.27], [7.537, 0.252, 18.538], [0.158, 9.193, 13.205], [2.329, 7.945, 21.781], [7.562, 2.657, 23.746], [4.077, 7.906, 23.738], [9.321, 5.423, 21.99], [2.09, 8.074, 19.66], [4.07, 1.287, 22.265], [9.312, 3.011, 19.714], [0.561, 6.813, 20.229], [0.403, 9.285, 19.915], [0.577, 1.53, 20.161], [0.578, 7.904, 23.737], [3.123, 3.446, 14.872], [2.321, 5.417, 21.98], [9.321, 9.202, 23.37], [9.26, 9.526, 17.992], [6.046, 4.087, 16.782], [0.571, 10.344, 23.796], [7.6, 5.304, 17.411], [5.86, 2.208, 16.05], [2.14, 1.916, 18.081], [2.318, 0.169, 21.977], [0.569, 1.285, 22.27], [2.319, 3.949, 23.373], [4.077, 1.57, 20.142], [5.822, 7.948, 21.781], [4.063, 5.865, 17.258], [4.103, 0.523, 18.374], [0.537, 0.661, 16.454], [8.528, 3.229, 14.02], [1.782, 4.948, 14.94], [5.455, 2.109, 14.125], [0.489, 4.039, 19.618], [1.628, 4.879, 17.17], [9.302, 8.518, 15.476], [3.129, 8.634, 13.477], [1.932, 9.997, 12.973], [3.78, 2.274, 13.242], [4.099, 1.288, 16.469], [6.33, 6.798, 17.984], [9.65, 0.982, 14.182], [8.913, 3.868, 16.665], [9.11, 9.581, 12.231], [9.295, 4.895, 14.903], [5.924, 1.734, 18.224]]}, "structure_after_r2SCAN": {"cell_angstrom": [10.5, 10.5, 29.0], "elements": "O O O O O O Si O O O O Si O Si O O O O O O Si Si O O O Si O O Si Si O O Si O O O Si Si O O O Si O Si O Si O O O O O Si Si Si O O Si Si O Si O Si O Si O O O Si O O O Si O O O Hf O O O Hf Hf Hf O O O Hf Hf O O O O O O O O O O O Hf O O Hf O Hf O Hf O O Hf Hf O O Hf O O Hf Hf Hf O O O O O Hf Hf Hf O O O O O O Hf O O O Hf Hf O O Hf Hf O O Ba Sc O O Sc O O O Ba O Sc Sc O O O O Sc Sc O", "tags": "1000110101101101010001000110101111010011010010111001100011011011001000101211222212112122121222211111122121122121211221122221211112122112111222121111111111111111111", "positions_angstrom": [[0.579, 5.179, 13.167], [0.661, 9.747, 8.173], [6.392, 0.08, 5.908], [7.056, 6.276, 7.798], [8.583, 1.181, 12.038], [6.485, 4.574, 9.632], [3.548, 4.322, 8.42], [3.48, 0.692, 11.63], [1.014, 5.761, 5.55], [2.023, 9.278, 10.65], [5.679, 7.437, 13.056], [2.032, 4.522, 5.849], [3.476, 6.523, 11.935], [6.292, 9.374, 9.911], [0.21, 8.219, 6.055], [8.556, 2.069, 9.453], [8.786, 9.761, 6.898], [3.576, 5.341, 9.659], [6.623, 9.384, 8.323], [3.448, 2.837, 9.067], [7.683, 5.137, 8.729], [4.069, 7.283, 13.284], [4.848, 4.446, 7.451], [6.923, 8.059, 5.973], [3.56, 4.6, 5.197], [10.279, 6.278, 9.54], [4.913, 4.269, 11.738], [0.083, 6.417, 7.962], [0.593, 9.278, 9.776], [8.781, 2.547, 7.923], [6.952, 8.126, 10.709], [2.441, 4.029, 11.769], [3.408, 10.131, 10.434], [8.245, 8.106, 12.915], [0.452, 0.403, 5.795], [10.486, 2.958, 11.894], [10.4, 6.648, 6.352], [6.131, 1.59, 6.476], [0.592, 5.166, 10.411], [8.366, 6.115, 15.454], [1.228, 3.154, 5.4], [0.816, 4.359, 11.812], [7.602, 1.926, 7.035], [0.953, 1.858, 6.361], [0.085, 7.754, 10.065], [5.069, 4.354, 5.844], [8.739, 5.844, 9.73], [4.721, 9.22, 10.239], [7.039, 2.938, 11.426], [2.431, 1.623, 6.971], [10.278, 2.245, 7.415], [9.556, 2.142, 12.969], [7.703, 1.623, 10.748], [3.51, 1.493, 8.163], [5.62, 2.829, 5.524], [5.017, 1.381, 7.629], [7.031, 7.355, 12.182], [6.471, 4.428, 11.248], [8.871, 6.285, 5.865], [3.574, 5.094, 11.256], [10.072, 10.195, 10.573], [7.275, 6.494, 6.206], [7.185, 5.7, 11.947], [1.057, 6.161, 17.152], [2.263, 4.556, 7.461], [8.531, 4.134, 7.791], [6.752, 0.357, 10.456], [10.399, 9.663, 6.728], [6.222, 5.468, 5.452], [3.064, 0.186, 8.972], [0.93, 3.218, 15.153], [7.186, 9.444, 6.787], [10.045, 6.473, 17.84], [4.552, 10.511, 23.568], [8.074, 1.66, 19.945], [9.819, 8.066, 19.42], [9.789, 2.865, 21.566], [8.049, 8.071, 23.522], [8.054, 10.514, 23.571], [6.3, 4.112, 23.15], [6.203, 3.13, 19.478], [8.051, 1.454, 22.046], [0.642, 6.26, 15.544], [4.505, 4.171, 19.135], [4.55, 2.818, 23.518], [1.063, 0.363, 18.348], [4.555, 6.699, 22.045], [9.802, 0.335, 21.757], [6.136, 9.761, 18.246], [4.549, 5.262, 23.576], [8.012, 1.065, 16.114], [2.795, 2.858, 21.565], [1.055, 5.258, 23.58], [9.797, 8.112, 21.565], [6.304, 0.336, 21.753], [8.139, 9.371, 19.697], [2.867, 1.034, 14.128], [2.048, 7.378, 17.618], [2.696, 3.22, 19.474], [8.149, 6.89, 19.968], [8.019, 4.144, 19.09], [6.304, 9.364, 23.143], [6.297, 2.862, 21.562], [2.59, 2.066, 15.784], [8.05, 5.263, 23.58], [9.882, 1.998, 15.872], [2.978, 9.898, 18.382], [1.045, 2.816, 23.521], [9.799, 4.113, 23.155], [6.516, 8.072, 19.379], [6.303, 5.583, 21.761], [9.813, 1.707, 18.008], [8.052, 6.702, 22.05], [4.529, 7.411, 19.672], [3.652, 6.351, 14.528], [2.805, 9.361, 23.143], [1.055, 6.696, 22.048], [8.008, 0.355, 18.348], [0.478, 9.02, 13.262], [2.811, 8.108, 21.558], [8.044, 2.82, 23.523], [4.559, 8.069, 23.516], [9.803, 5.586, 21.768], [2.575, 8.173, 19.431], [4.551, 1.45, 22.043], [9.785, 3.117, 19.492], [1.037, 6.94, 20.006], [0.906, 9.406, 19.721], [1.041, 1.669, 19.945], [1.06, 8.067, 23.515], [3.514, 3.517, 14.648], [2.803, 5.58, 21.758], [9.802, 9.365, 23.148], [9.746, 9.592, 17.815], [6.492, 4.16, 16.61], [1.053, 10.508, 23.574], [8.031, 5.361, 17.286], [6.344, 2.279, 15.856], [2.601, 1.988, 17.91], [2.8, 0.332, 21.754], [1.05, 1.448, 22.048], [2.801, 4.112, 23.151], [4.564, 1.696, 19.919], [6.304, 8.111, 21.558], [4.515, 5.982, 17.03], [4.58, 0.618, 18.163], [0.989, 0.755, 16.267], [8.853, 3.113, 14.041], [2.131, 4.986, 14.733], [5.855, 2.107, 13.952], [0.951, 4.159, 19.369], [2.1, 4.897, 16.966], [9.606, 8.414, 15.456], [3.479, 8.748, 13.376], [2.146, 10.038, 13.03], [4.154, 2.258, 13.123], [4.565, 1.445, 16.304], [6.795, 6.908, 17.764], [10.176, 0.951, 13.858], [9.358, 3.894, 16.568], [9.452, 9.677, 12.378], [9.677, 4.881, 14.775], [6.419, 1.82, 18.01]]}, "run_times": ["melt and quench of 2 cells with the learned potential PET-MAD, 64 runs (163 atoms): 2,089 to 5,390 s each on 4 vCPUs (AMD EPYC, Intel Xeon).", "r²SCAN relaxation, 128 runs (163 atoms): 116 to 1,160 s each on 16 vCPUs (AMD EPYC, Intel Xeon).", "HSE06 single point, 4 runs (163 atoms): 442 to 1,558 s each on 16 vCPUs (AMD EPYC, Intel Xeon)."]}